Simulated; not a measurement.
{"formula": "La2PdO2", "space_group": "I4/mmm", "property": "orbital make-up of the electronic states", "method": {"name": "r²SCAN, with Löwdin's projections of the states", "program": "our DFT code", "known_error": "In our tests on 61 crystals, our DFT code and VASP agreed within 0.05 eV on a centre and 1 point on a share nine times in ten, but another choice of orbitals often changes a share by 10 to 60% of itself, and typically moves a centre by 0.1 eV, or by 0.3 for an early metal's d and 0.7 for a metal's p."}, "notes": ["Our DFT code projects the states on free atoms' orbitals, made orthogonal by Löwdin's method, and our own script averages over energy, so counts and shares are approximate.", "A shell's centre is the mean energy of the middle 80% of its filled states, over all its element's atoms, and its marks are the means around their 10% and 90% points. Its count includes its share of the bonds, so a formally empty shell has one too.", "What a shell has below the lowest energy that is counted, as in the 2s bands of N, O and F, is left out, so its count can be short.", "Energies are from the valence-band top, and states are counted down to −12 eV. A shell may have gaps between its marks, so its centre is a mean and needn't be a level. Weight in a distant band can pull a mark far out, and the centre too.", "The shares of the highest filled and the lowest empty state are means over any states that are degenerate with them. Those within 0.3 eV can differ, since a flatter band nearby can outweigh that state.", "The d shell of La is wide enough to take in part of the neighbours' states, so its weight in the filled states can be too high.", "The f shell of La is empty in the free atom, so its count is mixed in from other states, and its weight in the filled states depends much on the projection.", "r²SCAN puts the empty f levels of La too low, so their share of the lowest empty states can be too high."], "caution": "Some of these results are doubtful; see the notes after them.", "structure": {"cell": {"a": 4, "c": 12.913}, "sites": [["La", "4e", 0, 0, 0.3471], ["Pd", "2a", 0, 0, 0], ["O", "4d", 0, 0.5, 0.25]], "relaxed_in": "r²SCAN", "starting_structure": "a calculated one from the Alexandria database"}, "values": {"filled_shells": {"La 5d": {"electrons_per_atom": 1.3, "centre_eV": -3.81, "lower_mark_eV": -4.8, "upper_mark_eV": -1.2}, "La 4f": {"electrons_per_atom": 0.2, "centre_eV": -3.28, "lower_mark_eV": -4.6, "upper_mark_eV": -1.3}, "Pd 4d": {"electrons_per_atom": 9.5, "centre_eV": -1.83, "lower_mark_eV": -2.2, "upper_mark_eV": -1.5}, "O 2p": {"electrons_per_atom": 4.6, "centre_eV": -4.13, "lower_mark_eV": -4.8, "upper_mark_eV": -3.0}}, "shares_within_0.3_eV_of_the_valence_band_top_percent": {"La 5d": 37, "Pd 4d": 11, "La 4f": 8, "O 2p": 6, "the rest": 37}, "shares_within_0.3_eV_of_the_conduction_band_bottom_percent": {"La 5d": 48, "La 4f": 6, "O 2p": 4, "Pd 4d": 2, "the rest": 40}, "shares_of_the_highest_filled_state_percent": {"La 5d": 32, "Pd 4d": 14, "La 4f": 11, "O 2p": 8, "the rest": 36}, "shares_of_the_lowest_empty_state_percent": {"La 5d": 37, "O 2p": 5, "La 4f": 3, "the rest": 54}}, "ground_state": {"method": "r²SCAN", "program": "our DFT code", "energy_above_hull_meV_per_atom": 89, "magnetic_order": "none"}, "notes_on_the_results": {"notes": ["The rest of the states lies in shells that aren't named, such as most elements' outer s, or in no orbital, as between the atoms. At the conduction-band bottom it is so large that the named shells are a poor description. Most metals' empty p shells aren't projected on, so their neighbours' counts and shares take in part of that weight.", "The remaining notes are on the crystal's structure and ground state.", "In our tests on compounds of Rh, Ir, Pd, Pt or Au with oxygen or a halogen, so narrow a gap in r²SCAN was typically 45 to 65% narrower than HSE06's, which may itself be too wide."]}, "run_times": {"this_property": ["Our DFT code, r²SCAN single point with density of states (5 atoms, 8×8×8 k-mesh, 15×15×15 k-mesh for the density of states): 23 s on 4 vCPUs (AMD EPYC)."]}}